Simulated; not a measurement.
{"formula": "CuAlSe2", "space_group": "I-42d", "property": "lattice thermal conductivity", "of": {"temperature_K": 300}, "method": {"name": "the phonons' Boltzmann equation with three-phonon, four-phonon and isotope scattering, and wave-like tunnelling between branches, on forces from r²SCAN", "program": "The DFT code, phono3py 4.13 and FourPhonon 1.3, with our own scripts for the force constants", "known_error": "In our test of r²SCAN near 300 K on 44 crystals that are bonded in three dimensions, it lay typically 13% above single crystals' measured values and 50% above polycrystals', and one in ten was off by a factor of 2."}, "notes": ["The conductivity is a mean over directions, for the perfect lattice as it is at 0 K, whether or not that survives to this temperature.", "The force constants were fitted to the forces in 140 randomly displaced supercells, with Born charges found by perturbation theory with r²SCAN.", "The strongest bonds set the cubic forces' share, which says little of a loosely held atom.", "The carriers' medians are weighted by the heat that each mode carries, and that of the free path needn't be the product of the other two. These medians follow whichever modes still carry the heat, so more scattering can raise them.", "Branches are counted from the lowest at each wavevector.", "The phonons' mesh has 1,210 wavevectors, and a listed mode's share of the heat is that of all its equivalent wavevectors together. The modes nearest Γ also stand for the longer waves that the mesh misses, so their shares, and those of the lowest frequencies, depend on the mesh.", "Tunnelling between branches is in the conductivity, and is left out of the shares of the heat and of the medians. Tunnelling isn't calculated again for any figure in grains, with one isotope or without four-phonon scattering.", "The grains' walls are taken to scatter every phonon.", "Wavevectors q are in the reciprocal axes of the conventional cell.", "The remaining notes are on the crystal's structure and ground state.", "r²SCAN puts Cu's and Ag's filled d levels too high, so such a compound's gap is typically 0.6 to 1.1 eV too narrow, and can close."], "structure": {"cell": {"a": 5.595, "c": 11.046}, "sites": [["Cu", "4a", 0, 0, 0], ["Al", "4b", 0, 0, 0.5], ["Se", "8d", 0.2526, 0.25, 0.125]], "relaxed_in": "r²SCAN", "starting_structure": "a measured one from the Crystallography Open Database"}, "values": {"conductivity_W_per_m_K": 5.7, "conductivity_by_axis_W_per_m_K": {"a": 5.6, "b": 5.6, "c": 6.1}, "isotopically_pure_conductivity_W_per_m_K": 5.8, "conductivity_in_100_nm_grains_W_per_m_K": 2.5, "lattice_thermal_diffusivity_mm2_per_s": 3.3, "isochoric_heat_capacity_MJ_per_m3_K": 1.76, "heat_carriers": {"median_free_path_nm": 150, "median_speed_km_per_s": 2.5, "median_lifetime_ps": 53, "percent_of_heat_capacity_that_carries_half_the_heat": 0.34}, "frequency_below_which_heat_is_carried_cm-1": {"50%": 31, "90%": 72}, "percent_of_heat_by_frequency_cm-1": {"0 to 20": 26, "20 to 40": 40, "40 to 60": 22, "60 to 80": 4, "80 to 100": 2, "100 to 120": 2, "over 120": 4}, "percent_of_heat_by_branch": {"1": 37, "2": 34, "3": 18, "4": 1, "5": 3, "6": 1, "7 to 24": 7}, "modes_that_carry_the_most_heat": [{"branch": 2, "at": "q = (1/11, 0, 0)", "equivalent_wavevectors": 4, "frequency_cm-1": 16, "speed_km_per_s": 2.9, "lifetime_ps": 350, "percent_of_heat": 7.0}, {"branch": 3, "at": "q = (1/11, 0, 0)", "equivalent_wavevectors": 4, "frequency_cm-1": 24, "speed_km_per_s": 4.5, "lifetime_ps": 110, "percent_of_heat": 5.3}, {"branch": 1, "at": "q = (1/11, 0, 1/5)", "equivalent_wavevectors": 8, "frequency_cm-1": 16, "speed_km_per_s": 2.0, "lifetime_ps": 300, "percent_of_heat": 5.3}, {"branch": 1, "at": "q = (1/11, 0, 0)", "equivalent_wavevectors": 4, "frequency_cm-1": 15, "speed_km_per_s": 2.8, "lifetime_ps": 240, "percent_of_heat": 4.5}, {"branch": 1, "at": "q = (0, 0, 1/5)", "equivalent_wavevectors": 2, "frequency_cm-1": 17, "speed_km_per_s": 2.8, "lifetime_ps": 280, "percent_of_heat": 3.2}, {"branch": 2, "at": "q = (0, 0, 1/5)", "equivalent_wavevectors": 2, "frequency_cm-1": 17, "speed_km_per_s": 2.8, "lifetime_ps": 280, "percent_of_heat": 3.2}, {"branch": 3, "at": "q = (1/11, 0, 1/5)", "equivalent_wavevectors": 8, "frequency_cm-1": 40, "speed_km_per_s": 4.6, "lifetime_ps": 33, "percent_of_heat": 3.1}, {"branch": 3, "at": "q = (0, 0, 1/5)", "equivalent_wavevectors": 2, "frequency_cm-1": 27, "speed_km_per_s": 4.4, "lifetime_ps": 110, "percent_of_heat": 3.0}], "heat_capacity_weighted_anharmonic_linewidth_percent_of_frequency": 1.7, "cubic_forces_at_classical_thermal_displacements_percent_of_harmonic": 20, "four_phonon_percent_of_heat_carrying_phonons_scattering": 15, "tunnelling_percent_of_conductivity": 2}, "ground_state": {"method": "r²SCAN", "program": "dft", "energy_above_hull_meV_per_atom": 0, "magnetic_order": "none"}, "notes_on_the_results": {"notes": ["The conductivity would be 18% higher without four-phonon scattering, and 1% lower in the relaxation-time approximation.", "Our own correction for the longest sound waves, which phono3py's mesh samples poorly, gives 18% of the conductivity.", "A separate calculation of its harmonic spectrum, by frozen waves, found no imaginary mode at its own wavevectors."]}, "run_times": {"this_property": ["Drawing of randomly displaced supercells: 1 s on 4 vCPUs (AMD EPYC).", "r²SCAN single point, 54 runs: from 16 s (24 atoms, 32 k-points) to 67 s (40 atoms, 12 k-points) on 16 vCPUs, summing to 21 min.", "r²SCAN single point, 90 runs: from 19 s (24 atoms, 9 k-points) to 61 s (32 atoms, 12 k-points) on 4 vCPUs (AMD EPYC), summing to 53 min.", "r²SCAN DFPT permittivity and Born charges with their ground state (8 atoms, 5×5×5 k-mesh, 6×6×6 k-mesh for the field's response in a reduced basis): 66 s on 16 vCPUs (AMD EPYC).", "phono3py and FourPhonon, phonon Boltzmann transport with three-phonon scattering and randomly sampled four-phonon processes, after a fit of force constants to given forces (8 atoms, 1,210 three-phonon q-points): 2.8 min on 16 vCPUs (Intel Xeon).", "Together these used 10 vCPU-hours."]}}